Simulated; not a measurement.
{"property": "formation energy of a vacancy, by several methods", "host": "YOF", "host_structure": "rhombohedral", "defect": "neutral vacancy of O", "charge": 0, "unpaired_electrons": 0, "definition": "The energy to take one atom of O out of the crystal and into half a free O₂ molecule in its triplet, which each method calculates in a box of 11 Å at Γ, with no empirical correction. The vacancy was relaxed from one slightly shaken start, and no other form or spin was sought. The neutral state needn't be the stable one.", "in_every_method": "The structures are r²SCAN's, in fixed supercells on the host's r²SCAN lattice, and the other methods' values are at those. A method shares the doubts of those that it builds on. There is no zero-point, thermal or spin–orbit term, and the two functionals have no added dispersion term. The values are for supercells with no spin polarisation, and a state with opposite moments on two parts of the defect can be lower.", "check_against_measurements": "The measured energies are few and unsure, and were converted to these references. Those of O vacancies are in MgO, SrO, BaO, Cu₂O and ThO₂, where ThO₂'s is of an ionised vacancy, and the methods agree far better with each other than with MgO's, BaO's and ThO₂'s. Those of F centres are in CsCl, CsBr and CsI.", "methods": [{"method": "r²SCAN", "program": "dft", "how": "Plane-wave PAW DFT at 520 eV, in 288 sites. The structures were relaxed with Γ alone, and the value is from single points with one mean-value k-point.", "known_error": "It missed 5 measured O vacancies by 0.98 eV on average (at worst 1.89 too low), and 3 F centres by 0.27.", "formation_energy_eV": 7.21}, {"method": "HSE06", "program": "dft", "how": "r²SCAN's value, plus the change from r²SCAN to HSE06 in self-consistent single points, in 96 sites at 520 eV with 2×2×2 k-points.", "known_error": "It missed 5 measured O vacancies by 1.25 eV on average (at worst 2.31 too low), and 3 F centres by 0.53.", "formation_energy_eV": 6.92}, {"method": "RPA+ on r²SCAN's orbitals", "program": "dft", "how": "r²SCAN's value, plus the change from r²SCAN to exact exchange with random-phase correlation and a local short-range correction, evaluated once on r²SCAN's orbitals. That is for the whole cell of 96 sites at 500 eV, without the cores' correlation, at the one k-point (½, ½, 0).", "known_error": "It missed 5 measured O vacancies by 0.90 eV on average (at worst 1.82 too low), and 3 F centres by 0.13.", "formation_energy_eV": 7.25, "each_run_with_its_scf": ["24.1 minutes on 32 vCPUs, with 23 GiB", "23.9 minutes on 32 vCPUs, with 22 GiB", "0.5 minutes on 32 vCPUs, with 3 GiB"]}, {"method": "RPA+ on HSE06's orbitals", "program": "dft", "how": "HSE06's value, plus the change from HSE06 to exact exchange with random-phase correlation and a local short-range correction, evaluated once on HSE06's orbitals. That is for the whole cell of 96 sites at 500 eV, without the cores' correlation, at the one k-point (½, ½, 0).", "known_error": "It missed 5 measured O vacancies by 0.86 eV on average (at worst 1.76 too low), and 3 F centres by 0.12.", "formation_energy_eV": 7.32, "each_run_with_its_scf": ["30.3 minutes on 32 vCPUs, with 30 GiB", "30.3 minutes on 32 vCPUs, with 29 GiB", "1.1 minutes on 32 vCPUs, with 3 GiB"]}, {"method": "CCSD(T) embedded in RPA+", "program": "dft", "how": "The value in RPA+ on HSE06's orbitals, plus the change when coupled cluster with singles, doubles and perturbative triples replaces it for 64 electrons on and around 1 O, 4 Y and 3 F in the perfect crystal, and for the same region with its defect, in the same cell and at the same k-point. It keeps about 8 to 11 virtual natural orbitals for each occupied one, with an MP2 correction for more. The rest of the crystal stays in RPA+. The molecule is wholly in CCSD(T).", "known_error": "It missed 5 measured O vacancies by 0.84 eV on average (at worst 1.71 too low), and 3 F centres by 0.05. More virtual orbitals raised MgO's by 0.03 eV, but a Schottky pair's in NaCl by 0.27. No larger region was tried, and it could move a value by tenths of an eV.", "formation_energy_eV": 7.58, "each_run_with_its_scf_and_rpa": ["79.1 minutes on 32 vCPUs, with 40 GiB", "68.0 minutes on 32 vCPUs, with 42 GiB", "1.1 minutes on 32 vCPUs, with 3 GiB", "3.3 minutes on 32 vCPUs, with 8 GiB"]}], "warnings_in_those_runs": {"correlation_precision": "With these settings, the correlated method runs partly below double precision."}, "structures": {"about": "r²SCAN's places in the smaller cell, in Å, of the atoms near the change, in the perfect crystal and then with each defect. A star marks CCSD(T)'s region.", "unit_cell_ang": [[-3.796, 0.0, 0.0], [1.898, -3.288, 0.0], [1.898, 1.096, 6.302]], "supercell_ang": [[-7.593, -4.384, -6.302], [0.0, 8.767, -6.302], [7.593, -4.384, -6.302]], "atoms": ["O* 0.00 0.00 0.00 → absent", "Y* -1.90 1.10 -0.56 → -1.91 1.10 -0.56", "Y* 0.00 -2.19 -0.56 → 0.00 -2.21 -0.56", "Y* 1.90 1.10 -0.56 → 1.91 1.10 -0.56", "Y* 0.00 0.00 2.27 → 0.00 0.00 2.30", "F* 1.90 -1.10 -1.61 → 1.87 -1.08 -1.59", "F* 0.00 2.19 -1.61 → 0.00 2.16 -1.60", "F* -1.90 -1.10 -1.61 → -1.87 -1.08 -1.60", "O 1.90 1.10 1.72 → 1.88 1.09 1.70", "O -1.90 1.10 1.72 → -1.88 1.09 1.70", "O 0.00 -2.19 1.72 → 0.00 -2.17 1.70"]}, "run_times": ["r²SCAN relaxation of the crystal, in the DFT code (6 atoms): 10 s on 16 vCPUs (AMD EPYC).", "r²SCAN relaxation, in the DFT code, 3 runs (2 to 287 atoms): 8 to 66 s each on 16 vCPUs (AMD EPYC).", "r²SCAN single point, in the DFT code, 5 runs (2 to 288 atoms): 11 to 81 s each on 16 vCPUs (AMD EPYC).", "HSE06 single point, in the DFT code, 3 runs (2 to 96 atoms): 15 to 165 s each on 16 vCPUs (AMD EPYC).", "RPA+ single point on r²SCAN's orbitals, in the DFT code, 2 runs (95 to 96 atoms): 1,437 to 1,446 s each on 32 vCPUs (AMD EPYC).", "RPA+ single point, in the DFT code, 2 runs (2 atoms): 34 to 67 s each on 32 vCPUs (Intel Xeon).", "RPA+ single point on HSE06's orbitals, in the DFT code, 2 runs (95 to 96 atoms): 1,818 to 1,820 s each on 32 vCPUs (AMD EPYC).", "CCSD(T) within RPA+ single point on HSE06's orbitals, in the DFT code, 2 runs (95 to 96 atoms): 4,085 to 4,746 s each on 32 vCPUs (AMD EPYC).", "CCSD(T) within RPA+ single point, in the DFT code (2 atoms): 201 s on 32 vCPUs (Intel Xeon)."]}